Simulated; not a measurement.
{"compound": "Sr(hmds)2(tmeda)", "formula": "C18H52N4Si4Sr", "g_per_mol": 524.6, "ligands_with_charges_guessed_from_their_bond_lengths": {"hmds": "C[Si](C)(C)[N-][Si](C)(C)C, bound by 1 N", "tmeda": "CN(C)CCN(C)C, bound by 2 N"}, "crystal": "The start is a measured structure (at 133 K, Schüler et al., 2019, doi:10.1039/c9dt01426h; COD 7701556). As it's used here, it's in C2/c and is made of molecules, with 2 C18H52N4Si4Sr in a primitive cell.", "method": "Plane-wave PAW DFT in VASP 6.6.1, at 520 eV, without spin–orbit coupling. rev-vdW-DF2 relaxed the crystal, with its cell and in its starting symmetry unless a mode at Γ proved clearly unstable, and the free molecule. r²SCAN-D4, r²SCAN+rVV10 and, in all but the dearest crystals, PBE0-D4 are single points on those structures. The compound is taken to stay this crystal and to evaporate whole: melting, other crystal forms, the loss of a ligand and decomposition weren't calculated, so a value doesn't show that it can be sublimed. Each molecule is in a cube that keeps it over 9 Å from its images, with a dipole correction. The crystal's k-mesh is 2×2×1 for its energies, in a primitive cell of 8.5×9.7×20.4 Å, and repeats over at least 10.5 Å for its relaxation. PBE0's exact exchange is cut off at 7 Å in both phases. No larger or smaller molecule was tried in the vapour. Its vibrations weren't calculated, so it has no vapour pressure, and the crystal's stability is untested.", "known_errors": ["In a check against measurements, rev-vdW-DF2 met our marks for enthalpies and temperatures, but missed our mark for changes between like compounds. They're mostly halides, carbonyls, cyclopentadienyls and β-diketonates, with no amide or alkoxide. Some vibrations, single points and gases' shapes were redone after its first scores.", "On 69 measured crystals the enthalpy's mean error was 13% in rev-vdW-DF2, 13% in r²SCAN-D4, 19% in r²SCAN+rVV10 and 11% in PBE0-D4, with biases of +8%, +3%, +17% and +3%. Part of that is the measurements', as two of one compound differ by 13% on average, in the 39 that have several. In rev-vdW-DF2 the change between 92 like pairs was off by 14 kJ/mol (81% of its mean size), with the right sign in 40 of the 53 changes of 10 kJ/mol or more.", "On 29, the kelvins at which a measured pressure is reached were off by 8%, 12%, 8% and 12%, in that order of methods, and the pressures by a mean 1.0, 1.6, 1.0 and 1.7 powers of ten. For the 16 metal-organics, hypothetical packings included, log10 of the calculated pressure over the measured one averaged +1.2, +1.9, +0.1 and +2.4, and 9 M(acac)3's entropies of sublimation were 12 to 20% too high, which r²SCAN+rVV10's high enthalpies offset.", "Hypothetical packings were off by 24% in 25 enthalpies and 15% in 6 temperatures, in rev-vdW-DF2. The worst temperature, ZrBr4's, was off by -44%.", "A second DFT program, our DFT code, repeated 44 early crystals' static energies on the same structures. It differed by a mean 1.5% in r²SCAN+rVV10, but was always lower in rev-vdW-DF2: by 4 to 7% for compounds with carbon, and by up to 18% for halides.", "In small crystals, 680 eV (six tested) or finer grids (five) moved the static energies by 0.6% at most. Another 3 Å on the least vacuum and the mesh's least repeat (eleven) moved them by up to 0.3%, or 2% in SbI3. A larger cell for the vibrations moved six crystals' entropies by up to 1.6%, and their lowest optical modes by up to 7%, but in 39 whose first cell had forces of over 0.04 eV/Å it moved the entropy by up to 6%, and in 17 of those a low mode by 10 to 58%. ", "For a random 30 early molecules of over 35 atoms, a longer search of the gas's shapes, from another seed, gained at most 0.6 kJ/mol (0.3% of the static energy). "], "spin": {"net_unpaired_electrons": "0", "about": "No other spin of the crystal's own molecule was calculated."}, "sublimation": [{"change": "Sr(hmds)2(tmeda), crystal → Sr(hmds)2(tmeda), gas", "static_energy_kJ_per_mol": {"rev-vdW-DF2": 162.0, "r²SCAN-D4": 144.5, "r²SCAN+rVV10": 162.7, "PBE0-D4": 140.5, "range": "22.2 kJ/mol, 15% of their mean size"}, "enthalpy_at_298_K_kJ_per_mol_guessed_as_2RT_less": {"rev-vdW-DF2": 157.0, "r²SCAN-D4": 139.6, "r²SCAN+rVV10": 157.7, "PBE0-D4": 135.6, "range": "22.1 kJ/mol, 15% of their mean size"}}], "parts_of_the_first_static_energy_kJ_per_mol": {"parting_the_rigid_molecules_in_rev-vdW-DF2": 169.9, "their_relaxing_in_the_gas_in_rev-vdW-DF2": -7.9, "the_D4_term_of_r²SCAN-D4": 94.3, "the_D4_term_of_PBE0-D4": 145.9}, "in_rev-vdW-DF2": {"mean_bonds_Å": {"measured": {"Sr–N": 2.591}, "relaxed_crystal": {"Sr–N": 2.595}, "gas": {"Sr–N": 2.604}}, "crystal": {"density_g_per_cm3": 1.178, "short_contacts_between_molecules_Å": {"H···H": 2.12, "C···H": 2.93, "C···C": 3.86}, "space_group": "C2/c", "hall_symbol": "-C 2yc", "cell_Å_and_degrees": [8.532, 17.388, 20.363, 90.0, 101.807, 90.0], "fractional_sites": "Sr 0.0000 0.0645 0.7500; Si 0.2579 0.1195 0.9066; Si 0.9128 0.1807 0.8744; N 0.0727 0.1318 0.8578; N 0.6135 0.4337 0.7012; C 0.7836 0.4336 0.6967; C 0.5148 0.4293 0.6327; C 0.5829 0.3668 0.7416; C 0.3830 0.0526 0.8639; C 0.3756 0.2122 0.9232; C 0.2613 0.0737 0.9915; C 0.9367 0.2891 0.8808; C 0.8443 0.1481 0.9527; C 0.7356 0.1649 0.8017; H 0.8168 0.3796 0.6741; H 0.8589 0.4399 0.7472; H 0.8079 0.4818 0.6652; H 0.5379 0.3752 0.6076; H 0.3864 0.4317 0.6337; H 0.5420 0.4786 0.6032; H 0.5974 0.3125 0.7147; H 0.6762 0.3661 0.7878; H 0.8334 0.4938 0.8568; H 0.5036 0.0469 0.8959; H 0.3995 0.0747 0.8149; H 0.3092 0.2553 0.9465; H 0.3962 0.2369 0.8757; H 0.4932 0.2038 0.9568; H 0.2083 0.1118 0.0243; H 0.3853 0.0608 0.0175; H 0.1931 0.0194 0.9862; H 0.0415 0.3061 0.9194; H 0.8304 0.3163 0.8943; H 0.9526 0.3134 0.8325; H 0.8121 0.0865 0.9500; H 0.7388 0.1809 0.9603; H 0.9397 0.1565 0.9975; H 0.6972 0.1041 0.7959; H 0.7592 0.1854 0.7531; H 0.6298 0.1967 0.8106"}, "gas": {"Sr(hmds)2(tmeda)": {"search": "The learned potential OrbMol-v2 relaxed 40 shaken starts, with any groups turned, and no other isomer tried. DFT relaxed the shape that it has in the crystal's start, and the potential's lowest. They ended within 0.3 kJ/mol.", "ligand_atoms_at_bonding_distance": "Sr has 4 N", "dipole_D": 8.54, "structure_Å": "Sr 0.227 -0.307 -0.092; Si -2.813 -1.806 1.190; Si 2.246 2.573 -0.961; Si -2.991 0.387 -0.955; Si 0.903 2.440 1.800; N -2.176 -0.694 0.074; N 1.331 1.838 0.268; N 2.364 -1.899 0.654; N 0.753 -2.321 -1.915; C 2.407 -2.250 2.082; C 3.524 -1.044 0.345; C -0.322 -3.291 -1.640; C 0.670 -1.916 -3.328; C 2.373 -3.129 -0.161; C 2.082 -2.901 -1.642; C -1.374 -2.597 2.159; C -3.959 -1.049 2.491; C -3.760 -3.246 0.401; C 2.221 1.451 -2.502; C 1.592 4.254 -1.533; C 4.076 2.819 -0.528; C -3.962 1.745 -0.067; C -4.169 -0.441 -2.185; C -1.678 1.288 -2.009; C -0.241 3.945 1.767; C 2.375 2.870 2.911; C -0.063 1.070 2.714; H 3.327 -2.821 2.332; H 1.531 -2.856 2.351; H 2.401 -1.332 2.687; H 4.478 -1.564 0.575; H 3.531 -0.760 -0.716; H 3.459 -0.116 0.930; H -0.232 -4.185 -2.293; H -1.297 -2.811 -1.805; H -0.295 -3.622 -0.594; H 0.812 -2.783 -4.007; H 1.437 -1.162 -3.552; H -0.321 -1.484 -3.528; H 3.357 -3.641 -0.079; H 1.628 -3.818 0.270; H 2.835 -2.225 -2.076; H 2.194 -3.876 -2.168; H -0.651 -3.104 1.495; H -1.748 -3.365 2.857; H -0.828 -1.853 2.764; H -4.884 -0.666 2.031; H -3.473 -0.204 3.006; H -4.250 -1.790 3.254; H -4.644 -2.884 -0.149; H -4.112 -3.962 1.163; H -3.136 -3.804 -0.317; H 2.618 0.442 -2.291; H 2.851 1.872 -3.303; H 1.203 1.345 -2.916; H 1.678 5.007 -0.733; H 0.528 4.191 -1.814; H 2.153 4.630 -2.405; H 4.566 1.868 -0.262; H 4.191 3.498 0.332; H 4.633 3.256 -1.374; H -4.799 1.324 0.513; H -4.381 2.477 -0.777; H -3.315 2.292 0.640; H -3.657 -1.228 -2.763; H -4.586 0.288 -2.901; H -5.017 -0.917 -1.665; H -1.100 0.597 -2.652; H -0.968 1.889 -1.409; H -2.168 1.997 -2.697; H 0.262 4.819 1.323; H -0.571 4.228 2.781; H -1.141 3.741 1.163; H 2.947 3.719 2.502; H 3.072 2.019 3.000; H 2.049 3.147 3.927; H 0.542 0.158 2.877; H -1.005 0.781 2.207; H -0.355 1.419 3.718"}}}, "run_times": ["r²SCAN single point on a molecule, to choose its spin, in VASP (79 atoms): 76 s on 32 vCPUs (AMD EPYC).", "rev-vdW-DF2 relaxation of a crystal and its cell in VASP (158 atoms): 2,798 s on 16 vCPUs (AMD EPYC).", "single points on a crystal, up to r²SCAN+rVV10, in VASP (158 atoms): 1,584 s on 16 vCPUs (AMD EPYC).", "single points on a crystal, up to PBE0, in VASP (158 atoms): 13,477 s on 16 vCPUs (AMD EPYC).", "rev-vdW-DF2 single point on a molecule in its crystal's shape, in VASP (79 atoms): 127 s on 32 vCPUs (AMD EPYC).", "a search of a molecule's shapes, with the learned potential OrbMol-v2 (79 atoms): 292 s on 8 vCPUs (AMD EPYC).", "rev-vdW-DF2 relaxation of a molecule in VASP, 2 runs (79 atoms): 740 to 1,093 s each on 32 vCPUs (AMD EPYC, Intel Xeon).", "single points on a molecule, up to r²SCAN+rVV10, in VASP (79 atoms): 403 s on 32 vCPUs (Intel Xeon).", "single points on a molecule, up to PBE0, in VASP (79 atoms): 355 s on 32 vCPUs (AMD EPYC)."]}